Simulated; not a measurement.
{"fragment": "H", "formula": "H", "covered_by": "(Cp)*, 5 in the cell, or 3.1 a nm²", "abbreviations": {"Cp": "cyclopentadienyl, C5H5"}, "face": "RuAl(100)", "about": "Part of a network of reactions for the thermal atomic layer deposition of RuAl on itself. The slab was cut from the crystal at rev-vdW-DF2's lattice (a = 2.993 Å), and is 8.8 Å thick, with its lowest 57% of atoms held and Al outermost. In rev-vdW-DF2 it had the lowest surface energy of 8 endings of 5 low-index faces that aren't polar, each in its smallest cell, at chemical potentials midway between those of the film's equilibria with its two neighbouring solids. In rev-vdW-DF2's tests of this slab with Cl, CO and an adatom, a finer k-mesh than the energies' moved an energy of adsorption by up to 0.02 eV (0.9%), a wider cell (where the site was the same) by 0.02 eV (0.9%), and more held layers by 0.02 eV (1.2%), where the percentages are of those energies' mean size.", "method": "Plane-wave PAW DFT in our DFT code. rev-vdW-DF2 made the structures and vibrations, from starts that learned potentials proposed, and r²SCAN+rVV10, optB88-vdW and RPBE are single points on those structures. optB88-vdW is close kin to rev-vdW-DF2, so their agreement shows little. RPBE has no dispersion, so it binds large fragments too weakly, to the slab and to each other. A star marks what is adsorbed. Energies are electronic, with no zero-point energy unless they say so. PET-MAD ran with D3 dispersion. The slab is Al72Ru54, with its lowest 72 atoms held, in a cell of 1.61 nm² by 27.5 Å, with a dipole correction. Its k-mesh is 2×2 shifted for structures and 3×3 for energies, which are extrapolated from a Gaussian smearing of 0.2 eV. Each energy had a search for lower electronic states. rev-vdW-DF2's also tested for a magnet, and the other methods have spin only where it found one. In a bond or a structure the slab's atoms are marked (s) and the layer's (l), and z is from the slab's highest atom under the layer alone. Atoms count as bonded within 1.22 times the sum of their covalent radii plus 0.1 Å, and hollows of different stacking aren't told apart. Wavenumbers are with the slab held still, so by the reduced mass the stretch of a bond to one of its atoms is too low, by up to about half where that atom is much the lighter. The layer is held still too, so the stretch of a heavy atom's bond to one of its light atoms can be several times too low. The layer's copies are spectators, and whatever the equation names is added to them. Every structure has that same count, which stay whole on the slab but are arranged anew, and its energy is taken against the layer alone, as its own search arranged it, which needn't be the lowest way. What is added can squeeze the spectators into the rest of a small cell, which can cost more than on a wide face at this coverage. Only a metal atom that is added, bare or in a complex, may bond to spectators, and not if one of its ligands is their like. Any other bond to one counts as another species, and so as another step. Whether such a layer would form, or last at a process's temperature, isn't tested here.", "the_layer_alone_in_rev-vdW-DF2": {"copies_by_their_bonds": {"C to 1 Al": 3, "C to 1 Al (×2)": 2}}, "known_errors": ["Against 9 binding energies of H, O and small molecules on Ru, Rh and Ir, derived from measurements, the mean absolute error was 0.33 eV (29% of the mean size) in rev-vdW-DF2, 0.49 (43%) in r²SCAN+rVV10, 0.33 (29%) in optB88-vdW and 0.29 (25%) in RPBE. In rev-vdW-DF2, all of them were too strong. RPBE's error is mostly that of NH₃ and two alkanes, which it binds too weakly or not at all. In rev-vdW-DF2, 7 differences between them of over 0.2 eV (0.61 on average) were 25% off, and 100% had the right sign. So rev-vdW-DF2 missed our pass mark (0.2 eV and 25%, with differences under 50% off and 85% right in sign). Trends between faces are barely tested. No measured case had a halogen, a precursor or a large ligand, or was on Mo or a compound.", "That check is of clean faces. Among spectators only two values were checked, water's binding among O on Ru and CO's barrier to burning among O on Rh (with 0.44 of a layer, against the measured 0.5), and the mean absolute error was 0.18 eV (20% of the mean size) in rev-vdW-DF2, 0.33 (37%) in r²SCAN+rVV10, 0.18 (21%) in optB88-vdW and 0.27 (30%) in RPBE. These are too few for a pass.", "A lower arrangement may exist. A fragment that is no step's reactant has seldom had such a start.", "Of 161 random states and tops on covered faces, a search twice as long from another seed found one lower by over 0.1 eV for 29 (18%), by 1.12 eV at most, and only a higher one for 25. It found one for 1 of the 2 that had none.", "In 14 random cases with no spin in the narrower cells, VASP's r²SCAN+rVV10 gave the saddles' heights over their two ends within 0.008 eV of this program's on average (1.0% of their mean size), and 0.04 eV at worst."], "search": "The learned potential PET-MAD relaxed 68 starts, and then 32 changes to the lowest. Some were set aside, as it bonded to a spectator (6 starts); a spectator rose out of contact with the slab (2 starts); a spectator broke up (1 start). Another learned potential relaxed the lowest again. DFT relaxed 4 of the proposed structures.", "reaction": "0.5 H2(g) → H*", "its_energy_eV": {"covered": {"rev-vdW-DF2": -0.3, "r²SCAN+rVV10": -0.24, "optB88-vdW": -0.33, "RPBE": -0.11, "range": "0.22 eV, 90% of their mean size (0.09 eV without RPBE)", "signs": "agree"}, "clean": {"rev-vdW-DF2": -0.19, "r²SCAN+rVV10": -0.1, "optB88-vdW": -0.25, "RPBE": -0.16}}, "rise_from_the_clean_face_eV": {"rev-vdW-DF2": -0.11, "r²SCAN+rVV10": -0.15, "optB88-vdW": -0.08, "RPBE": 0.06, "range": "0.21 eV, of values near zero (0.07 eV without RPBE)", "signs": "differ, but only by RPBE's"}, "in_rev-vdW-DF2": {"bonded": "H to 1 Al", "bonded_on_the_clean_face": "H to 1 Al", "bonds_to_the_slab_Å": {"H1–Al(s)": [1.64]}, "bader_charge_e": -0.73, "work_function_eV": {"the_layer_alone": 4.07, "with_it": 4.18}, "wavenumbers_cm-1": "581 642 1618", "to_the_nearest_spectators_Å": ["H1–H(l) 2.11", "H1–H(l) 2.32", "H1–H(l) 2.35"], "structure_Å": "H1 0.00 0.00 1.60; Al(s) 0.02 0.03 -0.04; H(l) 0.79 1.87 2.19; H(l) 2.24 0.22 2.17; H(l) -2.26 -0.26 2.16"}, "notes": ["Some of the clean face's values are from a cell of another width."], "run_times": ["a search for a fragment's layers with the learned potential PET-MAD (226 atoms): 6,252 s on 16 vCPUs (AMD EPYC).", "anneals by molecular dynamics, and relaxations with a learned potential, and not DFT (176 atoms): 105 s on one shared H100.", "relaxations with a learned potential, and not DFT, 2 runs (176 to 177 atoms): 3 to 4 s each on one shared H100.", "rev-vdW-DF2 relaxation of a slab in our DFT code, 9 runs (176 to 177 atoms): 418 to 1,458 s each on 16 vCPUs (AMD EPYC, Intel Xeon).", "rev-vdW-DF2 single point on a slab in our DFT code, with a search for lower electronic states, 2 runs (176 atoms): 47 to 567 s each on 16 vCPUs (AMD EPYC).", "a search for a fragment's poses with the learned potential PET-MAD (127 atoms): 40 s on 16 vCPUs (AMD EPYC).", "a search for a fragment's poses among spectators with the learned potential PET-MAD (177 atoms): 763 s on 16 vCPUs (AMD EPYC).", "r²SCAN+rVV10 single point on a slab in our DFT code, with a search for lower electronic states, 2 runs (176 to 177 atoms): 290 to 374 s each on 16 vCPUs (AMD EPYC).", "optB88-vdW single point on a slab in our DFT code, with a search for lower electronic states, 2 runs (176 to 177 atoms): 126 to 306 s each on 16 vCPUs (AMD EPYC, Intel Xeon).", "RPBE single point on a slab in our DFT code, with a search for lower electronic states, 2 runs (176 to 177 atoms): 72 to 84 s each on 16 vCPUs (AMD EPYC).", "a run of our DFT code that needed more memory (177 atoms): 667 s on 16 vCPUs (Intel Xeon).", "rev-vdW-DF2 single point on a slab in our DFT code, with a search for lower electronic states (177 atoms): 904 s on 32 vCPUs (Intel Xeon).", "rev-vdW-DF2 force constants of an adsorbate by finite differences in our DFT code (177 atoms): 153 s on 16 vCPUs (AMD EPYC)."]}